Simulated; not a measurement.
{"formula": "C13H22O3", "space_group": "P2_1", "property": "effective masses", "method": {"name": "r²SCAN+rVV10 without spin–orbit coupling or phonons, as the bare bands' conductivity masses, averaged over each edge's carriers at 300 K", "program": "The DFT code and BoltzTraP2 26.3.1"}, "notes": ["A carrier's mass is the harmonic mean over directions.", "The distance to the next band is the least at one k-point, among the states within 0.1 eV of the edge.", "A density-of-states mass gives the effective density of states at 300 K, and can lie under the conductivity mass where a band isn't parabolic.", "Values are capped at 50 mₑ. A heavier mass is only rough, and the interpolation's noise can make it far too light.", "Coordinates of k are in the reciprocal axes of the conventional cell.", "The remaining notes are on the crystal's structure and ground state.", "In a crystal of molecules, the gap in r²SCAN+rVV10 was typically 35 to 45% narrower than by G₀W₀ in our tests."], "values": {"electron_mass_mₑ": 44, "electron_masses_by_direction_mₑ": {"along b": 17, "at 4° from a": "over 50", "at 4° from the normal to the ab plane": "over 50"}, "electron_density_of_states_mass_mₑ": 21, "effective_density_of_conduction_states_at_300_K_per_cm3": 2.4e+21, "conduction_bottom_at": "zone-boundary point k = (0, 0.5, 0)", "distance_to_the_next_conduction_band_eV": 0.0, "hole_mass_mₑ": 14, "hole_masses_by_direction_mₑ": {"along [10−1]": 7.2, "along b": 17, "at 11° from [101]": "over 50"}, "hole_density_of_states_mass_mₑ": 11, "effective_density_of_valence_states_at_300_K_per_cm3": 8.7e+20, "valence_top_at": "zone-boundary point k = (0.5, 0, 0)", "distance_to_the_next_valence_band_eV": 0.0}, "structure": {"cell": {"a": 8.267, "b": 7.103, "c": 9.847, "beta": 105.72}, "sites": [["C", "2a", 0.0079, 0, 0.3708], ["C", "2a", 0.0938, 0.7922, 0.7614], ["C", "2a", 0.1024, 0.4938, 0.8919], ["C", "2a", 0.1266, 0.5798, 0.7556], ["C", "2a", 0.1615, 0.2914, 0.9169], ["C", "2a", 0.3107, 0.5486, 0.7452], ["C", "2a", 0.3241, 0.6087, 0.5988], ["C", "2a", 0.3342, 0.2064, 0.6741], ["C", "2a", 0.3363, 0.7404, 0.2655], ["C", "2a", 0.347, 0.282, 0.925], ["C", "2a", 0.3922, 0.3517, 0.7919], ["C", "2a", 0.4062, 0.5457, 0.2786], ["C", "2a", 0.4121, 0.8618, 0.17], ["H", "2a", -0.0008, 0.3473, 0.6192], ["H", "2a", 0.0305, 0.0066, 0.1106], ["H", "2a", 0.0012, 0.5622, 0.5302], ["H", "2a", 0.0284, 0.317, 0.2191], ["H", "2a", 0.0883, 0.1984, 0.834], ["H", "2a", 0.0923, 0.8623, 0.6625], ["H", "2a", 0.1328, 0.0337, 0.3597], ["H", "2a", 0.1417, 0.2407, 0.0159], ["H", "2a", 0.1723, 0.5783, 0.9822], ["H", "2a", 0.1905, 0.8595, 0.8455], ["H", "2a", 0.2047, 0.1635, 0.6607], ["H", "2a", 0.1999, 0.731, 0.2272], ["H", "2a", 0.2509, 0.5152, 0.5169], ["H", "2a", 0.2708, 0.7499, 0.5757], ["H", "2a", 0.3485, 0.2563, 0.5733], ["H", "2a", 0.3684, 0.8024, 0.3711], ["H", "2a", 0.3876, 0.6481, 0.8213], ["H", "2a", 0.362, 0.8132, 0.0613], ["H", "2a", 0.3693, 1.0064, 0.1735], ["H", "2a", 0.396, 0.1388, 0.9479], ["H", "2a", 0.4153, 0.3689, 1.0143], ["H", "2a", 0.4471, 0.208, 0.3589], ["O", "2a", 0.3246, 0.4011, 0.2715], ["O", "2a", 0.4285, 0.0322, 0.706], ["O", "2a", 0.4902, 0.6054, 0.5838]], "relaxed_in": "r²SCAN+rVV10", "starting_structure": "a measured one from the Crystallography Open Database"}, "ground_state": {"method": "r²SCAN+rVV10", "program": "dft", "energy_above_hull_meV_per_atom": 107, "magnetic_order": "none"}, "notes_on_the_results": {"notes": ["Electrons, whose edge lies at the zone-boundary point k = (0, 0.5, 0): 17.4 mₑ along b, 150 at 4° from a and 260 at 4° from the normal to the ab plane, with a harmonic mean of 44.1. Their density-of-states mass, with all bands and valleys, is 21.0 mₑ. Two bands meet at the edge, to within 5 meV.", "Holes, whose edge lies at the zone-boundary point k = (0.5, 0, 0): 7.15 mₑ along [10−1], 16.6 along b and 130 at 11° from [101], with a harmonic mean of 14.4. Their density-of-states mass, with all bands and valleys, is 10.6 mₑ. At the edge's own wavevector, the next band lies 0.12 eV lower. Among the states within 0.1 eV of the edge, that vertical distance falls to zero.", "The remaining notes are on the crystal's structure and ground state.", "Its volume ends 5% smaller than in the measured structure from which it began. The calculation leaves out thermal and zero-point expansion."], "on_the_method": {"known_error": "We have no test on crystals of molecules or on bands as narrow as its electrons' and holes', whose masses depend strongly on the functional, and whose real carriers often hop as small polarons."}}, "run_times": {"this_property": ["r²SCAN+rVV10 single point with band energies, 5 runs (76 atoms, 18 k-points): from 13 s (bands at 12 k-points) to 1.7 min (bands at 320 k-points) on 16 vCPUs (AMD EPYC), summing to 5.2 min.", "BoltzTraP2, band interpolation and Boltzmann transport (76 atoms, 4 bands, 196 irreducible k-points): 4 s on 4 vCPUs (Intel Xeon).", "Together these used 83 vCPU-minutes."]}}